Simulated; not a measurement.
{"formula": "Li4CaP2", "space_group": "R-3m", "property": "refractive index and optical absorption", "method": {"name": "r²SCAN by independent particles, moved to HSE06's gap, without excitons, local fields, phonons or spin–orbit coupling", "program": "dft", "known_error": "In our tests on 54 crystals with direct gaps over 1.2 eV, it missed the refractive index measured below the gap by 3% on average, while Abbe numbers were about a quarter too high, and absorption near the edge was often only half the measured."}, "notes": ["The onsets share the error of HSE06's gap. In our tests on 150 semiconductors to which it gave 1 to 4 eV, HSE06 missed the measured gap by 0.3 eV on average, and was up to about 1 eV too narrow in ionic ones.", "Coordinates of k are in the reciprocal axes of the conventional cell.", "The remaining notes are on the crystal's structure and ground state.", "The gap in r²SCAN is typically 20 to 30% too narrow, by our tests."], "caution": "Some of these results are doubtful; see the notes after them.", "values": {"refractive_index_at_long_wavelengths": 2.6, "electronic_permittivity": 6.76, "refractive_index_at_589_nm": 2.9, "refractive_index_at_589_nm_by_polarisation": {"across c": 2.82, "along c": 3.05}, "birefringence_at_long_wavelengths": 0.131, "birefringence_at_589_nm": 0.227, "abbe_number": null, "onset_of_direct_absorption_at_1_per_μm_eV": 2.97, "onset_above_band_gap_eV": 1.23, "onset_of_direct_absorption_at_10_per_μm_eV": 3.12, "direct_absorption_at_589_nm_per_μm": 0, "efficiency_of_an_ideal_solar_cell_0.5_μm_thick_by_direct_absorption_percent": 2.8}, "structure": {"cell": {"a": 4.219, "c": 22.563}, "sites": [["Li", "6c", 0, 0, 0.1368], ["Li", "6c", 0, 0, 0.4236], ["Ca", "3a", 0, 0, 0], ["P", "6c", 0, 0, 0.2498]], "relaxed_in": "r²SCAN", "starting_structure": "a calculated one, made by putting other elements into a structure from the Materials Project or the Crystallography Open Database and relaxing it with the learned potential PET-OMat"}, "ground_state": {"method": "r²SCAN", "program": "dft", "energy_above_hull_meV_per_atom": 4, "magnetic_order": "none"}, "notes_on_the_results": {"notes": ["Every transition is moved up by 0.31 eV, which makes the least direct gap 2.79 eV, as in HSE06. The band gap in HSE06 is 1.74 eV, and without phonons nothing is absorbed between the two.", "The transition across r²SCAN's least direct gap, at the zone-boundary point k = (0, 0.5, 1), is forbidden or nearly so: its Kane energy 2|p|²/m is under 0.01 eV. The first transition at that point whose mean Kane energy is 1 eV or more lies 0.34 eV higher.", "The polarisations' onsets lie close together: their spread, from where one reaches 1 per μm to where all do, is 0.02 eV.", "Up to 10 eV, the mean ε₂, smoothed by 0.1 eV, has peaks of 12 at 3.4 eV and 11 at 4.9 eV.", "The mean index rises by 0.3170 from 656 to 486 nm, for an Abbe number of 6.0, which doesn't count, since with phonons the crystal would absorb some of that light across its indirect gap.", "Sunlight (AM1.5G) offers 21.2 mA/cm² above the band gap of 1.74 eV, of which a film 500 nm thick on a mirror, with no reflection at its front, absorbs 2.2 by direct transitions. With only the radiative loss of a perfect absorber with that gap, a film's efficiency would be 2.8%. With so indirect a gap a real film also absorbs with a phonon's help, as silicon does, and could be far more efficient."]}, "run_times": {"this_property": ["HSE06 single point with band energies (7 atoms, 196 k-points, bands at 1 k-point): 15 s on 16 vCPUs (Intel Xeon).", "r²SCAN single point with independent-particle optics (7 atoms, 196 k-points, 46 bands, k·p interpolation between the k-points): 23 s on 4 vCPUs (Intel Xeon).", "r²SCAN single point with independent-particle optics (7 atoms, 196 k-points, 1 k-point for the optics, 17 empty bands): 6 s on 4 vCPUs (Intel Xeon).", "Together these used 5.9 vCPU-minutes."]}}